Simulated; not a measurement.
{"formula": "YScSe2", "space_group": "R-3m", "property": "optical response and colour of a metal", "method": {"name": "r²SCAN", "program": "dft", "known_error": "In our tests on 21 metals, its reflectance near 633 nm missed the measured one by 4 percentage points in the median, but by 19 to 28 in copper, TiN and AuAl₂, and in an earlier test by 38 in VN."}, "notes": ["The spectrum is that of independent particles, without local fields or spin–orbit coupling. The free electrons' damping isn't calculated, but taken as 0.1 eV. The transitions between bands are smeared by 0.1 eV, and their lifetimes, which would smooth peaks and dips, are left out.", "A reflectance is a flat surface's at normal incidence, and the colour is that of its mirror reflection in daylight. They and ε are means over polarisations. The film is free-standing and has that mean ε, and the sunlight is AM1.5G. The sphere is far smaller than the wavelength, and a value for a range is a mean over photon energy. The dip is the lowest clear local minimum from 390 to 750 nm, and its place is only rough.", "The lowest plasmon is taken as the first energy at which ε₁ rises through zero with an ε₂ under 2, or under 5 if that zero is sharp. The strongest peak of energy loss can lie far higher."], "caution": "The crystal's structure or ground state is in some doubt; see the notes after the results.", "values": {"unscreened_plasma_energy_of_free_electrons_eV": 5.74, "polarisation_of_plasmon_and_onset": "none, as they are those of the mean ε", "lowest_plasmon_eV": 2.69, "interband_onset_eV": null, "width_of_clear_window_above_plasmon_eV": 0.0, "reflectance_percent": {"450 nm": 12, "550 nm": 47, "633 nm": 67, "650 nm": 70}, "permittivity_at_633_nm": {"ε1": -4.4, "ε2": 2.6}, "dip_in_reflectance": {"wavelength_nm": 410, "reflectance_percent": 5}, "interband_ε2": {"0.5 eV": 13, "0.75 eV": 4.9, "1 eV": 3.3, "1.25 eV": 2.8, "1.5 eV": 2.5, "2 eV": 2.2, "3 eV": 0.9, "5 eV": 7.1}, "plasmonic_quality_−ε1/ε2_at_633_nm": 1.7, "colour_CIELAB": {"L*": 75, "a*": 2, "b*": 48, "C*": 49}, "sunlight_absorbed_by_an_opaque_piece_percent": 34, "daylight_through_a_10_nm_film_percent": 75, "width_of_hyperbolic_range_eV": 0.0, "absorption_of_a_small_sphere_in_water_um2_per_um3": {"400 to 700 nm": 47, "700 to 1350 nm": 7.3}, "mean_interband_ε2_from_800_to_2500_nm": 4.3}, "structure": {"cell": {"a": 3.968, "c": 19.459}, "sites": [["Y", "3a", 0, 0, 0], ["Sc", "3b", 0, 0, 0.5], ["Se", "6c", 0, 0, 0.2448]], "relaxed_in": "r²SCAN", "starting_structure": "a calculated one from the Alexandria database"}, "ground_state": {"method": "r²SCAN", "program": "dft", "energy_above_hull_meV_per_atom": 26, "magnetic_order": "none"}, "notes_on_the_results": {"notes": ["The free electrons' plasma energy is 5.74 eV (5.7 across c and 5.8 along c). With the transitions between bands, the lowest plasmon lies at 2.69 eV, where the mean ε₁ rises through zero and ε₂, with the free electrons' part, is 1.5. By axis, the lowest plasmons are: 2.68 eV across c and 2.69 eV along c.", "Up to 8 eV, the mean ε₂ of the transitions between bands has a local peak of 8.3 at 5.6 eV. It is already over 1 at 0.3 eV, the lowest energy that is looked at, so no onset is given. But it falls under 1 higher up. Counting only energies below 5 eV, it stays there longest from 2.92 eV, and that stretch ends at 3.51 eV. It is over 1 at the plasmon, so no clear window, in which it would stay under 1, opens there.", "Between 0.5 and 5 eV, a small sphere of it in water absorbs with its most prominent peak at 2.08 eV, where its cross-section for each volume is 88 μm² per μm³ and ε is −3.6 + 2.5i for the polarisation that absorbs most. The sphere's plasmon needs ε₁ near −3.5 and a small ε₂.", "From 7.63 eV to 7.94 eV, ε₁ is negative for one polarisation and positive for another. But to count as hyperbolic it has to be larger in size than ε₂ in both, and no such range is 0.05 eV wide. Within that stretch it comes nearest at 7.80 eV, where ε is 0.56 + 6.9i across c and −0.66 + 7.6i along c.", "The remaining notes are on the crystal's structure and ground state.", "Another structure of this formula, one from Alexandria in space group R3m, lies 13 meV per atom below the crystal."]}, "run_times": {"this_property": ["r²SCAN single point with independent-particle optics (4 atoms, 864 k-points, 65 bands, k·p interpolation between the k-points): 46 s on 4 vCPUs (Intel Xeon)."]}}